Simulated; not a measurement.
{"formula": "Y6SiTe5", "space_group": "C2/m", "property": "plasma frequency and Fermi velocity", "method": {"name": "r²SCAN+rVV10", "program": "The DFT code and BoltzTraP2 26.3.1", "known_error": "In our tests on 28 metals, its plasma frequencies missed the measured ones by 13% in the median and were mostly too high, most of all in the magnets Fe and FeSn, at 1.7 and 2.6 times the measured."}, "notes": ["BoltzTraP2 interpolated the bands from 3681 irreducible k-points. The sums over the Fermi surface are at 300 K, without spin–orbit coupling. The plasma frequency is Drude's, unscreened. All electrons are taken to have one mean free path λ, which isn't calculated. Correlations that make electrons heavier are left out."], "values": {"plasma_frequency_eV": 3.28, "rms_fermi_velocity_1e5_m_per_s": 4.95, "resistivity_times_mean_free_path_1e-16_ohm_m2": 23.6, "lowest_plasma_frequency_eV": 3.1, "highest_plasma_frequency_eV": 3.44, "resistivity_times_mean_free_path_along_best_axis_1e-16_ohm_m2": 21.9, "resistivity_times_mean_free_path_along_worst_axis_1e-16_ohm_m2": 26.3}, "structure": {"cell": {"a": 7.488, "b": 12.948, "c": 7.473, "beta": 109.44}, "sites": [["Y", "4i", 0.2235, 0, 0.7641], ["Y", "8j", 0.2281, 0.1523, 0.2299], ["Si", "2a", 0, 0, 0], ["Te", "2d", 0, 0.5, 0.5], ["Te", "4g", 0, 0.3352, 0], ["Te", "4h", 0, 0.1756, 0.5]], "relaxed_in": "r²SCAN+rVV10", "starting_structure": "a calculated one from the Alexandria database"}, "ground_state": {"method": "r²SCAN+rVV10", "program": "dft", "energy_above_hull_meV_per_atom": 0, "magnetic_order": "none"}, "notes_on_the_results": {"notes": ["The plasma frequency is 3.44 eV at 2° from [101], 3.29 along b and 3.10 at 2° from [10−1], with a root mean square of 3.28. On their own k-mesh, these sums have 0.48 states per eV and atom at the Fermi level.", "The resistivity times λ is 21.9 × 10⁻¹⁶ Ω m² at 2° from [101], 22.9 along b and 26.3 at 2° from [10−1], with a harmonic mean of 23.6."]}, "run_times": {"this_property": ["r²SCAN+rVV10 single point with band energies, 11 runs (12 atoms, 135 k-points): from 12 s (bands at 77 k-points) to 80 s (bands at 1,227 k-points) on 16 vCPUs (AMD EPYC), summing to 7.5 min.", "BoltzTraP2, band interpolation and Boltzmann transport, 4 runs (12 atoms): from 3 s (4 bands, 77 irreducible k-points) to 8 s (5 bands, 1,241 irreducible k-points) on 4 vCPUs (AMD EPYC), summing to 19 s.", "BoltzTraP2, band interpolation and Boltzmann transport (12 atoms, 5 bands, 3,681 irreducible k-points): 39 s on 32 vCPUs (AMD EPYC).", "Together these used 2.4 vCPU-hours."]}}